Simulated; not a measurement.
{"formula": "Mg2TiO4", "space_group": "P4_122", "property": "point defect", "of": {"defect": "N on O's site", "site": ["O", "8d", 0.2607, 0.4831, 0.9834]}, "method": {"name": "HSE06 supercell at one k-point, with the atoms held where r²SCAN left them after a search in PBEsol, and corrected for its size", "program": "VASP 6.6.1, with our DFT code for the band gap and the permittivities, and pydefect 0.10.1 for the correction", "known_error": "Only two deep acceptors' levels were checked, which were 0.06 and 0.13 eV deeper than measured."}, "notes": ["The remaining notes are on the crystal's structure and ground state.", "In a wide-gap oxide of Ti, V, Nb, Ta, Mo or W, the gap in r²SCAN is typically 0 to 15% below the measured edge of absorption, by our tests."], "caution": "Some of these results are doubtful; see the notes after them.", "structure": {"cell": {"a": 5.978, "c": 8.396}, "sites": [["Mg", "4a", 0, 0.2485, 0], ["Mg", "4c", 0.2521, 0.2521, 0.375], ["Ti", "4b", 0.5, 0.2365, 0], ["O", "8d", 0.0266, 0.2627, 0.7523], ["O", "8d", 0.2607, 0.4831, 0.9834]], "relaxed_in": "r²SCAN", "starting_structure": "a calculated one from the Materials Cloud three-dimensional crystals database, as copied in the data set Massive Atomic Diversity"}, "values": {"host_band_gap_eV": 5.23, "stable_charges": [3, 2, 1, 0, -1], "further_charges_may_be_stable": true, "transition_levels": [{"charges": "+3/+2", "above_valence_band_eV": 1.31, "below_conduction_band_eV": 3.92}, {"charges": "+2/+1", "above_valence_band_eV": 1.83, "below_conduction_band_eV": 3.4}, {"charges": "+1/0", "above_valence_band_eV": 1.9, "below_conduction_band_eV": 3.33}, {"charges": "0/-1", "above_valence_band_eV": 2.02, "below_conduction_band_eV": 3.21}]}, "ground_state": {"method": "r²SCAN", "program": "our DFT code", "energy_above_hull_meV_per_atom": 5, "magnetic_order": "none"}, "notes_on_the_results": {"notes": ["Charges from +3 to −1 were calculated, in a supercell of 112 atoms whose images lie 11.9 Å apart. There, at one mean-value k-point, away from Γ, VASP relaxed 15 defect structures with PBEsol, and then, with r²SCAN, the best at each charge that the defect held. A relaxation stops, often at its first step in the second functional, once it is predicted to gain under 4 meV more in the first or 8 meV in the second, and that gain is counted. One that runs out of steps may have up to 50 meV left. The size correction (after Kumagai and Oba) uses a static permittivity of 13.0 to 18.7 by axis. Of two sites it is on the one that is lowest at a charge of −1, by 0.31 eV in PBEsol. Its other charges were started only there, and on another site its levels may differ.", "VASP then ran HSE06 on five of the defect's structures and on the perfect cell, with the atoms held. Those are the states that were stable in r²SCAN or might become so, and the hybrid hasn't tested any other charge. The valence-band top is the perfect cell's highest level, moved by r²SCAN's step from its k-point to the true top, and the gap of 5.2 eV is HSE06's by our DFT code.", "As the Fermi level rises through the gap, the defect's charge goes from +3 to +2, then +1, then 0, then −1. (+3/+2) lies 1.31 eV above the valence-band top and 3.92 eV below the conduction-band bottom. (+2/+1) lies 1.83 eV above the valence-band top and 3.40 eV below the conduction-band bottom. (+1/0) lies 1.90 eV above the valence-band top and 3.33 eV below the conduction-band bottom. (0/−1) lies 2.02 eV above the valence-band top and 3.21 eV below the conduction-band bottom.", "Counting from the valence-band top, the study from r²SCAN's energies, in the same gap, has (+3/+2) at 1.15 eV; (+2/0) at 1.73 eV; (0/−1) at 2.07 eV.", "At a charge of −1, it has 2 Ti at 1.87 to 1.93 Å and 2 Mg at 2.02 to 2.15 Å, where O had 2 Ti at 1.97 to 2.06 Å and 2 Mg at 1.98 to 2.10 Å. At a charge of 0, with one unpaired electron and 71% of the atoms' spin on one N, it has 2 Ti at 2.02 to 2.09 Å and 2 Mg at 2.04 to 2.30 Å, where O had 2 Ti at 1.97 to 2.06 Å and 2 Mg at 1.98 to 2.10 Å. At a charge of +1, it has 1 O at 1.53 Å, 2 Ti at 2.01 to 2.10 Å and 1 Mg at 2.06 Å, where O had 2 Ti at 1.97 to 2.06 Å and 2 Mg at 1.98 to 2.10 Å (of which 1 Mg is now 2.85 Å away), and lies 0.7 Å off the site, and one O atom has moved 0.8 Å towards the defect's site. At a charge of +2, with one unpaired electron and 66% of the atoms' spin on one N, it has 1 O at 1.40 Å, 1 Ti at 2.02 Å and 1 Mg at 2.12 Å, where O had 2 Ti at 1.97 to 2.06 Å and 2 Mg at 1.98 to 2.10 Å (of which 1 Mg is now 3.14 Å away and 1 Ti is now 2.56 Å away), and lies 0.9 Å off the site, and one O atom has moved 0.7 Å towards the defect's site. At a charge of +3, it has 2 O at 1.47 Å and 1 Mg at 2.16 Å, where O had 2 Ti at 1.97 to 2.06 Å and 2 Mg at 1.98 to 2.10 Å (of which 1 Mg is now 3.56 Å away and 2 Ti are now 2.34 to 2.38 Å away), and lies 1.3 Å off the site.", "No charge more positive than +3 was calculated, though it may reach one, so a level may be missing. Only the nearest neighbours are listed, so longer bonds may be left out.", "The charges +1 and 0 are stable by 0.06 eV at most, which is within this method's error, so they may not all be stable. In such a compound of Ti, HSE06's gap may be too wide as well as too narrow, and the levels' depths err with it."]}, "run_times": {"this_property": ["Our DFT code, r²SCAN single point (28 atoms, 36 k-points): 13 s on 4 vCPUs (AMD EPYC).", "Our DFT code, HSE06 single point (28 atoms, 32 k-points): 52 s on 16 vCPUs (AMD EPYC).", "Our DFT code, r²SCAN single point with band energies (28 atoms, 64 k-points, bands at 4 k-points): 22 s on 4 vCPUs (AMD EPYC).", "Our DFT code, r²SCAN DFPT Γ-point phonons, permittivity and Born charges with their ground state (28 atoms, 36 k-points, further k-points of its own for the field's response): 76 s on 16 vCPUs (AMD EPYC).", "pydefect, finite-size charge corrections, 20 runs: 2 to 3 s each on 4 vCPUs, summing to 51 s.", "Its runs, timed or not, include those on the perfect crystal, and the semilocal search for the defect's structures."]}}